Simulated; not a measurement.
{"formula": "LaRuGa4", "space_group": "Cmcm", "property": "electric field gradients and quadrupole couplings", "method": {"name": "r²SCAN", "program": "dft", "known_error": "In our tests on 74 crystals, 83 quadrupole couplings of various elements lay typically 10% from the measured ones, and within 25% four times in five, though small ones can be far off."}, "notes": ["The gradients are for atoms at rest. Vzz is the tensor's principal value of largest size. A coupling is the size of eQVzz/h, for the isotope's tabulated quadrupole moment Q (Stone, IAEA, INDC(NDS)-0833, 2021). A site's number counts its element's sites in the structure's order."], "caution": "Some of these results are doubtful; see the notes after them.", "structure": {"cell": {"a": 4.242, "b": 16.325, "c": 6.632}, "sites": [["La", "4c", 0, 0.3851, 0.25], ["Ru", "4c", 0, 0.7244, 0.25], ["Ga", "4a", 0, 0, 0], ["Ga", "4c", 0, 0.5743, 0.25], ["Ga", "8f", 0, 0.1859, 0.0546]], "relaxed_in": "r²SCAN", "starting_structure": "a calculated one from the Alexandria database"}, "values": {"sites": {"La": {"Vzz_1e21_V_per_m2": 6.92, "asymmetry": 0.53, "isotope": "139La", "quadrupole_coupling_size_MHz": 34.5, "highest_NQR_line_MHz": 7.17}, "Ru": {"Vzz_1e21_V_per_m2": -4.83, "asymmetry": 0.48, "isotope": "101Ru", "quadrupole_coupling_size_MHz": 53.7, "highest_NQR_line_MHz": 15.5}, "Ga1": {"Vzz_1e21_V_per_m2": 5.51, "asymmetry": 0.98, "isotope": "69Ga", "quadrupole_coupling_size_MHz": 22.8, "highest_NQR_line_MHz": 13.1}, "Ga2": {"Vzz_1e21_V_per_m2": -12.8, "asymmetry": 0.43, "Vzz_axis": "along b (towards a neighbouring Ru)", "isotope": "69Ga", "quadrupole_coupling_size_MHz": 53.0, "highest_NQR_line_MHz": 27.3}, "Ga3": {"Vzz_1e21_V_per_m2": 8.03, "asymmetry": 0.38, "Vzz_axis": "along b", "isotope": "69Ga", "quadrupole_coupling_size_MHz": 33.2, "highest_NQR_line_MHz": 17.0}}}, "ground_state": {"method": "r²SCAN", "program": "dft", "energy_above_hull_meV_per_atom": 105, "magnetic_order": "none"}, "notes_on_the_results": {"notes": ["By Löwdin's projections, Ga1's p orbital along the axis of Vzz holds 0.57 electrons, and the two across it 0.69 each on average; Ga2's p orbital along the axis of Vzz holds 0.77 electrons, and the two across it 0.58 each on average; Ga3's p orbital along the axis of Vzz holds 0.61 electrons, and the two across it 0.72 each on average. These counts move charge from anions to cations, so they compare only between sites with like neighbours, and to about 0.03 electron. In our tests an imbalance of under 0.2 electron followed the gradient poorly.", "At La and Ru, a coarser mesh of k-points may change the gradient by up to a quarter, or by 0.04 × 10²¹ V/m² where it is small.", "Where the asymmetry is near 1, Vzz's sign and axis say little.", "The remaining notes are on the crystal's structure and ground state.", "Another structure of this formula, one from Alexandria in space group Pmma, lies 56 meV per atom below the crystal."]}, "run_times": {"this_property": ["r²SCAN single point with electric field gradients (12 atoms, 864 k-points): 24 s on 16 vCPUs (Intel Xeon).", "r²SCAN single point with electric field gradients (12 atoms, 360 k-points): 64 s on 4 vCPUs (Intel Xeon).", "r²SCAN single point (12 atoms, 360 k-points): 78 s on 4 vCPUs (Intel Xeon).", "Together these used 16 vCPU-minutes."]}}